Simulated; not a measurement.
{"formula": "CaSc5In3", "space_group": "P6_3/mcm", "property": "a calculation that gave no result", "of": {"calculation": "magnetocrystalline anisotropy", "settings": {"functional": "r2SCAN", "self-consistent": false}}, "method": {"name": "magnetocrystalline anisotropy, for the crystal as relaxed in r²SCAN", "program": "dft"}, "notes": ["The remaining notes are on the crystal's structure and ground state.", "r²SCAN can give a metal moments that are too large, or that the real one lacks, and can choose the wrong order."], "structure": {"cell": {"a": 8.814, "c": 6.436}, "sites": [["Ca", "2b", 0, 0, 0], ["Sc", "4d", "1/3", "2/3", 0], ["Sc", "6g", 0.3364, 0, 0.25], ["In", "6g", 0.6631, 0, 0.25]], "relaxed_in": "r²SCAN", "starting_structure": "a calculated one from the Alexandria database"}, "ground_state": {"method": "r²SCAN", "program": "dft", "energy_above_hull_meV_per_atom": 37, "magnetic_order": "ferromagnetic"}, "notes_on_the_results": {"notes": ["The anisotropy is not settled, since the spins' response to spin–orbit coupling could not be solved."]}, "run_times": {"this_calculation": ["r²SCAN single point with force-theorem magnetic anisotropy, stopped by an error (18 atoms, 150 k-points, spin-polarised): 2.5 min on 16 vCPUs (Intel Xeon)."]}}